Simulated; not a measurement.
{"formula": "MoOF3", "space_group": "Cm", "property": "a calculation that gave no result", "of": {"calculation": "the peeling of one layer"}, "method": {"name": "the peeling of one layer, for the crystal as relaxed in r²SCAN+U+rVV10 (U = 2.7 eV on Mo)", "program": "The DFT code for the ground state"}, "notes": ["Those differ slightly, which adds to the error of any difference between the runs, and can by itself fail a check.", "The remaining notes are on the crystal's structure and ground state.", "r²SCAN+U+rVV10 can choose the wrong magnetic order, or give one to a crystal that really has none.", "With a U, an order of the d orbitals can distort a crystal far more than it really does."], "caution": "The crystal's structure or ground state is in some doubt; see the notes after the results.", "structure": {"cell": {"a": 5.554, "b": 8.031, "c": 5.56, "beta": 90.1}, "sites": [["Mo", "2a", 0, 0, 0], ["Mo", "2a", 0.4527, 0, 0.501], ["O", "2a", 0.1994, 0, 0.2407], ["O", "2a", 0.2005, 0, 0.7599], ["F", "2a", 0.7046, 0, 0.2515], ["F", "2a", 0.7093, 0, 0.7652], ["F", "4b", 0.4223, 0.2769, 0.0099], ["F", "4b", 0.4543, 0.2342, 0.5099]], "relaxed_in": "r²SCAN+U+rVV10 (U = 2.7 eV on Mo)", "starting_structure": "a calculated one from the Alexandria database"}, "ground_state": {"method": "r²SCAN+U+rVV10", "program": "dft", "energy_above_hull_meV_per_atom": 2, "magnetic_order": "antiferromagnetic"}, "notes_on_the_results": {"notes": ["One of the crystal's layers was to be taken out into vacuum, but its electrons with a U went into other orbitals than they fill in the crystal.", "The remaining notes are on the crystal's structure and ground state.", "The crystal's relaxation began in space group Cmcm with 10 atoms in the primitive cell, and didn't keep that symmetry.", "The gap in r²SCAN+U+rVV10 may be too narrow, but a U on Mo or W can also open a gap in a crystal that is really a metal."]}, "run_times": {"this_calculation": ["r²SCAN+U+rVV10 single point, 2 runs (20 atoms, spin-polarised): 21 s (9 k-points, cell with vacuum) and 24 s (63 k-points) on 16 vCPUs (AMD EPYC).", "r²SCAN+U+rVV10 relaxation in a fixed cell (20 atoms, 9 k-points, spin-polarised, cell with vacuum, 13 steps): 57 s on 16 vCPUs (AMD EPYC).", "r²SCAN+U+rVV10 relaxation in a fixed cell (20 atoms, 9 k-points, spin-polarised, cell with vacuum, 13 steps): 25 min on 16 vCPUs (AMD EPYC).", "Together these used 7.1 vCPU-hours."]}}